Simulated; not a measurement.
{"formula": "YNiPdSi2", "space_group": "I-4m2", "property": "plasma frequency and Fermi velocity", "method": {"name": "r²SCAN", "program": "The DFT code and BoltzTraP2 26.3.1", "known_error": "In our tests on 28 metals, its plasma frequencies missed the measured ones by 13% in the median and were mostly too high, most of all in the magnets Fe and FeSn, at 1.7 and 2.6 times the measured."}, "notes": ["BoltzTraP2 interpolated the bands from 264 irreducible k-points. The sums over the Fermi surface are at 300 K, without spin–orbit coupling. The plasma frequency is Drude's, unscreened. All electrons are taken to have one mean free path λ, which isn't calculated. Correlations that make electrons heavier are left out."], "structure": {"cell": {"a": 4.043, "c": 9.747}, "sites": [["Y", "2a", 0, 0, 0], ["Ni", "2c", 0, 0.5, 0.25], ["Pd", "2d", 0, 0.5, 0.75], ["Si", "4e", 0, 0, 0.3786]], "relaxed_in": "r²SCAN", "starting_structure": "a calculated one from the Open Quantum Materials Database"}, "values": {"plasma_frequency_eV": 5.23, "rms_fermi_velocity_1e5_m_per_s": 5.56, "resistivity_times_mean_free_path_1e-16_ohm_m2": 10.5, "lowest_plasma_frequency_eV": 4.51, "highest_plasma_frequency_eV": 6.43, "resistivity_times_mean_free_path_along_best_axis_1e-16_ohm_m2": 7.37, "resistivity_times_mean_free_path_along_worst_axis_1e-16_ohm_m2": 13.4}, "ground_state": {"method": "r²SCAN", "program": "dft", "energy_above_hull_meV_per_atom": 32, "magnetic_order": "none"}, "notes_on_the_results": {"notes": ["The plasma frequency is 4.51 eV in the ab plane and 6.43 along c, with a root mean square of 5.23. On their own k-mesh, these sums have 0.54 states per eV and atom at the Fermi level.", "The resistivity times λ is 13.4 × 10⁻¹⁶ Ω m² in the ab plane and 7.37 along c, with a harmonic mean of 10.5."]}, "run_times": {"this_property": ["r²SCAN single point with band energies, 3 runs (5 atoms, 576 k-points): from 13 s (bands at 89 k-points) to 27 s (bands at 320 k-points) on 4 vCPUs (AMD EPYC), summing to 61 s.", "BoltzTraP2, band interpolation and Boltzmann transport, 2 runs (5 atoms, 4 bands): 10 s (89 irreducible k-points) and 10 s (264 irreducible k-points) on 4 vCPUs (AMD EPYC).", "Together these used 5.4 vCPU-minutes."]}}